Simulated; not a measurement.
{"formula": "Ca2LaAgTe4", "space_group": "P2/m", "property": "lattice thermal conductivity", "of": {"temperature_K": 300}, "method": {"name": "harmonic phonons by finite displacements in r²SCAN+rVV10", "program": "Our DFT code for the forces and phonopy 4.13 for the interpolation, with our own scripts for the force constants and sums", "known_error": "In our tests of r²SCAN, 11 of 136 crystals with a measured structure had an imaginary mode, and in 7 crystals whose lowest mode was at 20i to 73i cm⁻¹, VASP's lay within 9 cm⁻¹ of it."}, "notes": ["Wavevectors q are in the reciprocal axes of the conventional cell.", "The values leave out spin–orbit coupling.", "The remaining notes are on the crystal's structure and ground state.", "r²SCAN+rVV10 puts Cu's and Ag's filled d levels too high, so such a compound's gap is typically 0.6 to 1.1 eV too narrow, and can close."], "values": {"conductivity_W_per_m_K": null}, "structure": {"cell": {"a": 7.672, "b": 4.517, "c": 7.808, "beta": 109.72}, "sites": [["Ag", "1a", 0, 0, 0], ["Ca", "1f", 0, 0.5, 0.5], ["Ca", "1g", 0.5, 0, 0.5], ["La", "1e", 0.5, 0.5, 0], ["Te", "2m", 0.2451, 0, 0.746], ["Te", "2n", 0.2413, 0.5, 0.2444]], "relaxed_in": "r²SCAN+rVV10", "starting_structure": "a calculated one from the Alexandria database"}, "ground_state": {"method": "r²SCAN+rVV10", "program": "our DFT code", "energy_above_hull_meV_per_atom": 94, "magnetic_order": "none"}, "notes_on_the_results": {"notes": ["No conductivity was calculated, since the Boltzmann equation needs every phonon to be real.", "There are imaginary modes at 6 of the 8 wavevectors that were calculated. The lowest calculated mode is 24i cm⁻¹ at q = (1/2, 1/2, 1/2). It has 95% of its kinetic energy on Ag, and moves the atoms mostly along a. Ag moves furthest. So the crystal would probably distort at 0 K, unless zero-point motion prevents it. Heat can make such a structure stable, which harmonic phonons can't show."]}, "run_times": {"this_property": ["Our DFT code, r²SCAN+rVV10 single point, 78 runs: from 12 s (8 atoms, 256 k-points) to 2.0 min (16 atoms, 128 k-points) on 16 vCPUs, summing to 60 min.", "Our DFT code, r²SCAN DFPT permittivity and Born charges with their ground state (8 atoms, 96 k-points, further k-points of its own for the field's response): 83 s on 16 vCPUs (Intel Xeon).", "phonopy, phonon spectrum and thermal properties from given force constants (8 atoms): 2 s on 4 vCPUs (Intel Xeon).", "phonopy, phonon density of states from given force constants (8 atoms): 1 s on 4 vCPUs (Intel Xeon).", "Together these used 16 vCPU-hours."]}}